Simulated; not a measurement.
{"material": "amorphous SiO₂/largely crystalline HfO₂ with an oxide layer of 75% Li and 25% Ba", "family": "dipole layers between amorphous silica and largely crystalline hafnia", "design": {"dopant": "Li", "codopant": "Ba", "share": 25}, "added_cations_1e14_per_cm2": {"Ba": 1.81, "Li": 5.44}, "method": "Learned potentials made this structure. NEP89 quenched the two films, and PET-MAD relaxed them, and then, with every mass set to 25 u, melted the middle of the stack at 5000 K, held it at 3200 K for 4.5 ps, cooled it to 1400 K in 9 ps and then to 100 K, and relaxed it. r²SCAN at 500 eV (PAW, Γ point, dipole correction) then relaxed it for up to 12 steps, towards 0.12 eV/Å. Atoms tagged 0 stayed where the potentials put them, and those tagged 2 moved as one body. The undoped stacks' and crystalline oxides' values were calculated beforehand in the DFT code, with the same PAW files. A threshold shift is the vacuum step of a blank, which is the same stack with a layer of HfO₂, less this stack's.", "check_against_measurements": "This method missed its check: for six elements, differences between mean shifts were 0.32 V off, where 0.25 was allowed and predicting no change gives 0.44. That supports a large change's direction, and not its size. The other quantities are unchecked. No measured shift was compared for Ba. No measured shift was compared for Li.", "limits": "There is no silicon channel, gate metal or fixed charge, and the layer was put at the interface by hand. The potentials have no explicit long-range electrostatics. PET-MAD's energies favour large dipoles more than r²SCAN's do, so it probably exaggerates differences between layers. The slab's free faces can set its gap. The melt's height is fixed by an assumed volume for each oxide, which the added thickness mostly repeats.", "note": "This is one small glass. Its step scatters from glass to glass by 0.6 to 1.2 V, depending on the layer, so only the mean of many is a prediction. A state's shares are as the DFT code divides it among the atoms, and another division would give other shares.", "zero_of_the_shifts": "The blank only adds HfO₂ to HfO₂, which should shift nothing, yet its vacuum step lies 0.26 ± 0.05 V from that of the stack with no layer, for an unknown cause. So the zero of these shifts is unsure by about that much, and those from the blank were mostly more negative than the measured ones.", "threshold_shift_of_all_cells_V": {"mean": -1.077, "standard_error": 0.077, "cells": 126, "mean_from_the_stack_with_no_layer": -0.805}, "r2SCAN": {"vacuum_step_hafnia_less_silica_eV": -1.625, "slab_gap_eV": 4.159, "highest_filled_state_shares": {"O": 0.93, "Si": 0.02, "Hf": 0.01, "Li": 0.03, "Ba": 0.01}, "lowest_empty_state_shares": {"O": 0.4, "Si": 0.0, "Hf": 0.6, "Li": 0.0, "Ba": 0.0}, "threshold_shift_V": -0.233, "largest_force_left_eV_per_angstrom": 0.118, "dopants": {"Ba": {"effective_coordination_number": 6.23, "oxygen_bond_angstrom": 2.823, "share_of_its_oxygens_on_Si": 0.54, "share_of_its_oxygens_on_Hf": 0.69}, "Li": {"effective_coordination_number": 2.62, "oxygen_bond_angstrom": 1.927, "share_of_its_oxygens_on_Si": 0.62, "share_of_its_oxygens_on_Hf": 0.62}}, "Si_O_Si_bridges": 42, "oxygens_on_one_Si": 12, "O_O_bonds": 0}, "structure_from_the_learned_potentials": {"cell_angstrom": [10.5, 10.5, 28.0], "elements": "O O Si O Si O O O O O Si Si O O O O O O O Si O O Si O O O O O Si O O O O Si O Si O Si O O Si O O O Si O O O Si O Si Si Si Si Si O O O O O O O O O Si Si Si Si O Si O Si Hf O O O Hf Hf O O O O O O Hf Hf O O O O O O O O O O O O O O O Hf Hf O O Hf Hf O O Hf Hf O O O Hf O O Hf Hf Hf O Hf O O O O O Hf O O Hf Hf O Hf O O O O Hf Hf O O Hf Hf O Li Li O O Li O O Li Li Li Ba Ba", "tags": "0001001101111000001110110011010100000101011001001011111111001111100000001122122121212221211112212222221121111222212211221121211222112111121211121111111111111", "positions_angstrom": [[3.497, 2.172, 6.189], [4.709, 10.22, 8.516], [0.591, 2.062, 8.551], [7.539, 2.643, 9.297], [2.102, 1.363, 6.199], [1.678, 7.81, 5.092], [0.832, 2.068, 10.156], [6.27, 5.17, 17.25], [9.574, 1.588, 8.208], [8.359, 0.546, 10.534], [6.798, 4.029, 9.695], [0.247, 5.674, 11.726], [5.466, 3.816, 10.592], [1.025, 2.388, 5.534], [9.637, 4.157, 6.282], [4.038, 8.484, 5.744], [7.383, 0.137, 8.158], [5.687, 0.768, 6.349], [4.974, 7.929, 10.444], [4.115, 4.494, 11.219], [0.009, 5.965, 10.104], [10.448, 8.305, 8.824], [4.623, 1.004, 9.498], [7.813, 4.855, 10.671], [1.365, 6.654, 7.472], [8.922, 6.267, 7.903], [8.327, 7.391, 10.167], [2.36, 7.86, 9.738], [2.509, 8.99, 5.85], [6.676, 9.34, 11.937], [2.26, 10.498, 5.324], [3.194, 0.994, 10.191], [4.19, 7.248, 8.12], [8.236, 1.189, 9.026], [9.948, 6.637, 5.557], [6.011, 10.142, 7.491], [7.526, 5.428, 5.862], [3.811, 7.139, 9.66], [5.747, 3.474, 6.264], [4.618, 8.069, 13.052], [4.978, 2.168, 6.804], [9.294, 6.276, 12.37], [0.17, 4.132, 12.189], [4.911, 2.234, 8.447], [9.001, 5.64, 6.411], [6.711, 6.793, 12.157], [5.216, 6.1, 6.224], [1.629, 1.094, 7.748], [2.207, 1.872, 11.127], [0.963, 3.523, 7.911], [5.68, 8.03, 11.879], [9.571, 6.972, 9.209], [6.931, 1.825, 14.32], [2.674, 3.99, 15.725], [8.02, 6.32, 11.358], [3.679, 5.611, 10.118], [4.258, 5.132, 12.67], [1.783, 1.231, 12.49], [6.573, 4.87, 8.317], [2.074, 9.091, 7.402], [7.309, 1.187, 12.824], [5.755, 0.922, 10.644], [2.926, 3.349, 11.294], [5.505, 1.122, 14.802], [7.014, 0.368, 11.493], [6.244, 4.941, 6.71], [4.938, 7.596, 6.752], [1.471, 7.997, 8.397], [6.199, 8.6, 7.024], [1.042, 6.544, 5.873], [1.518, 5.007, 5.589], [0.704, 3.779, 6.309], [9.896, 9.302, 18.782], [2.782, 0.304, 17.104], [6.289, 6.619, 21.093], [9.789, 4.096, 20.903], [6.261, 3.821, 18.729], [8.039, 5.504, 21.386], [8.034, 9.383, 22.839], [8.309, 8.119, 18.551], [6.289, 4.095, 20.902], [6.423, 2.55, 17.084], [2.788, 6.619, 21.095], [9.863, 0.057, 17.197], [4.538, 5.505, 21.385], [1.037, 0.256, 21.371], [8.042, 6.944, 22.906], [8.026, 2.774, 18.95], [9.788, 1.376, 21.085], [3.393, 8.004, 17.514], [7.971, 5.249, 19.273], [6.276, 0.016, 17.162], [4.3, 2.733, 18.432], [4.536, 9.384, 22.843], [4.538, 6.944, 22.908], [2.123, 4.913, 14.537], [6.286, 9.347, 20.89], [4.537, 4.13, 22.854], [9.789, 6.622, 21.084], [4.536, 1.688, 22.9], [9.789, 9.35, 20.888], [6.289, 8.094, 22.476], [4.512, 6.37, 17.212], [9.716, 2.638, 17.123], [2.788, 9.345, 20.889], [7.877, 6.472, 17.453], [9.752, 4.008, 18.734], [1.044, 5.229, 19.305], [8.027, 0.086, 19.185], [1.037, 5.504, 21.384], [9.789, 8.092, 22.47], [1.039, 4.13, 22.856], [1.038, 1.688, 22.902], [1.128, 2.76, 18.819], [2.788, 8.093, 22.476], [2.787, 1.371, 21.084], [2.768, 4.989, 17.082], [3.06, 6.744, 13.713], [9.788, 2.838, 22.483], [6.288, 2.837, 22.482], [2.25, 8.398, 14.322], [0.924, 1.433, 17.368], [8.037, 4.13, 22.858], [9.673, 5.425, 17.312], [2.786, 4.095, 20.9], [4.469, 5.292, 19.206], [4.138, 3.306, 15.572], [4.536, 0.255, 21.37], [1.033, 6.943, 22.906], [6.288, 1.372, 21.087], [8.093, 1.36, 17.372], [4.733, 1.618, 16.619], [8.038, 1.688, 22.904], [2.708, 9.421, 18.707], [1.06, 0.161, 19.22], [6.974, 3.415, 14.207], [0.963, 8.205, 18.43], [1.037, 9.383, 22.842], [2.745, 3.997, 18.887], [8.038, 0.258, 21.37], [6.037, 7.717, 17.575], [1.701, 2.732, 16.045], [6.395, 9.325, 18.736], [2.788, 2.837, 22.48], [8.056, 6.894, 15.582], [5.324, 4.409, 14.285], [1.874, 3.87, 12.95], [8.06, 1.193, 15.316], [4.564, 10.147, 19.255], [0.867, 6.417, 17.871], [4.407, 6.411, 15.281], [1.564, 6.376, 12.302], [2.676, 8.927, 15.953], [2.048, 10.018, 13.297], [9.978, 2.628, 11.462], [9.224, 4.632, 14.727], [6.592, 8.834, 14.939]]}, "structure_after_r2SCAN": {"cell_angstrom": [10.5, 10.5, 28.0], "elements": "O O Si O Si O O O O O Si Si O O O O O O O Si O O Si O O O O O Si O O O O Si O Si O Si O O Si O O O Si O O O Si O Si Si Si Si Si O O O O O O O O O Si Si Si Si O Si O Si Hf O O O Hf Hf O O O O O O Hf Hf O O O O O O O O O O O O O O O Hf Hf O O Hf Hf O O Hf Hf O O O Hf O O Hf Hf Hf O Hf O O O O O Hf O O Hf Hf O Hf O O O O Hf Hf O O Hf Hf O Li Li O O Li O O Li Li Li Ba Ba", "tags": "0001001101111000001110110011010100000101011001001011111111001111100000001122122121212221211112212222221121111222212211221121211222112111121211121111111111111", "positions_angstrom": [[3.497, 2.172, 6.189], [4.709, 10.22, 8.516], [0.591, 2.062, 8.551], [7.512, 2.635, 9.28], [2.102, 1.363, 6.199], [1.678, 7.81, 5.092], [0.856, 2.106, 10.14], [6.105, 5.474, 17.265], [9.574, 1.588, 8.208], [8.345, 0.561, 10.551], [6.805, 4.029, 9.694], [0.225, 5.697, 11.723], [5.479, 3.848, 10.618], [1.025, 2.388, 5.534], [9.637, 4.157, 6.282], [4.038, 8.484, 5.744], [7.383, 0.137, 8.158], [5.687, 0.768, 6.349], [4.999, 8.005, 10.407], [4.136, 4.54, 11.231], [-0.011, 5.965, 10.1], [10.448, 8.305, 8.824], [4.624, 1.005, 9.498], [7.813, 4.876, 10.649], [1.365, 6.654, 7.472], [8.922, 6.267, 7.903], [8.317, 7.414, 10.154], [2.367, 7.888, 9.736], [2.509, 8.99, 5.85], [6.691, 9.382, 11.97], [2.26, 10.498, 5.324], [3.211, 0.997, 10.238], [4.19, 7.248, 8.12], [8.236, 1.189, 9.026], [9.948, 6.637, 5.557], [6.011, 10.142, 7.491], [7.526, 5.428, 5.862], [3.827, 7.189, 9.661], [5.747, 3.474, 6.264], [4.581, 8.145, 12.982], [4.978, 2.168, 6.804], [9.264, 6.292, 12.356], [0.222, 4.177, 12.248], [4.911, 2.234, 8.447], [9.001, 5.64, 6.411], [6.674, 6.81, 12.117], [5.216, 6.1, 6.224], [1.629, 1.094, 7.748], [2.216, 1.937, 11.097], [0.963, 3.523, 7.911], [5.691, 8.084, 11.85], [9.564, 6.977, 9.205], [6.82, 2.019, 14.292], [2.537, 4.272, 15.745], [7.995, 6.335, 11.332], [3.716, 5.67, 10.145], [4.16, 5.17, 12.699], [1.635, 1.351, 12.442], [6.573, 4.87, 8.317], [2.074, 9.091, 7.402], [7.222, 1.245, 12.863], [5.746, 0.93, 10.65], [2.954, 3.387, 11.273], [5.379, 1.377, 14.812], [7.006, 0.416, 11.514], [6.244, 4.941, 6.71], [4.938, 7.596, 6.752], [1.471, 7.997, 8.397], [6.199, 8.6, 7.024], [1.042, 6.544, 5.873], [1.518, 5.007, 5.589], [0.704, 3.779, 6.309], [9.744, 9.64, 18.794], [2.627, 0.649, 17.12], [6.126, 6.953, 21.108], [9.626, 4.43, 20.918], [6.102, 4.14, 18.746], [7.876, 5.838, 21.4], [7.872, 9.717, 22.854], [8.162, 8.474, 18.488], [6.126, 4.429, 20.916], [6.268, 2.859, 17.111], [2.626, 6.953, 21.11], [9.718, 0.394, 17.216], [4.375, 5.839, 21.4], [0.874, 0.59, 21.386], [7.879, 7.278, 22.92], [7.87, 3.112, 18.976], [9.625, 1.71, 21.1], [3.232, 8.322, 17.528], [7.808, 5.592, 19.285], [6.106, 0.319, 17.176], [4.132, 3.051, 18.44], [4.373, 9.718, 22.858], [4.376, 7.278, 22.923], [2.029, 5.2, 14.55], [6.123, 9.681, 20.905], [4.374, 4.464, 22.869], [9.626, 6.956, 21.098], [4.373, 2.022, 22.915], [9.626, 9.684, 20.903], [6.126, 8.428, 22.491], [4.349, 6.678, 17.237], [9.551, 2.976, 17.147], [2.626, 9.679, 20.904], [7.709, 6.79, 17.443], [9.595, 4.35, 18.749], [0.889, 5.57, 19.316], [7.865, 0.42, 19.2], [0.874, 5.838, 21.399], [9.626, 8.426, 22.485], [0.876, 4.464, 22.871], [0.875, 2.022, 22.917], [0.971, 3.097, 18.834], [2.626, 8.427, 22.491], [2.625, 1.705, 21.099], [2.634, 5.277, 17.089], [2.981, 6.941, 13.676], [9.626, 3.172, 22.498], [6.125, 3.171, 22.496], [2.157, 8.592, 14.262], [0.76, 1.766, 17.39], [7.874, 4.464, 22.873], [9.515, 5.756, 17.322], [2.624, 4.429, 20.915], [4.301, 5.625, 19.223], [3.981, 3.554, 15.577], [4.374, 0.589, 21.384], [0.871, 7.277, 22.92], [6.125, 1.706, 21.102], [7.94, 1.689, 17.395], [4.6, 1.888, 16.637], [7.875, 2.022, 22.919], [2.563, 9.77, 18.706], [0.906, 0.497, 19.236], [6.864, 3.6, 14.102], [0.803, 8.554, 18.405], [0.874, 9.717, 22.857], [2.592, 4.316, 18.909], [7.875, 0.592, 21.385], [5.867, 8.017, 17.629], [1.505, 3.063, 16.047], [6.247, 9.648, 18.749], [2.625, 3.171, 22.494], [7.824, 7.136, 15.561], [5.221, 4.551, 14.25], [2.0, 4.145, 12.932], [7.936, 1.484, 15.353], [4.409, 10.482, 19.264], [0.67, 6.756, 17.89], [4.273, 6.718, 15.308], [1.518, 6.48, 12.263], [2.387, 9.081, 15.948], [1.906, 10.135, 13.202], [10.361, 2.378, 11.899], [9.095, 4.831, 14.758], [6.311, 9.069, 14.954]]}, "run_times": ["melt and quench of 2 cells with the learned potential PET-MAD, 64 runs (157 atoms): 1,957 to 4,808 s each on 4 vCPUs (AMD EPYC, Intel Xeon).", "r²SCAN relaxation, 126 runs (157 atoms): 85 to 944 s each on 16 vCPUs (AMD EPYC, Intel Xeon).", "HSE06 single point, 4 runs (157 atoms): 383 to 562 s each on 16 vCPUs (AMD EPYC)."]}